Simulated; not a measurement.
{"formula": "LaCuOSe", "space_group": "P4/nmm", "property": "point defect", "of": {"defect": "interstitial H"}, "method": {"name": "HSE06 supercell at one k-point, with the atoms held where r²SCAN left them after a search in PBEsol, and corrected for its size", "program": "VASP 6.6.1, with our DFT code for the band gap and the permittivities, and pydefect 0.10.1 for the correction", "known_error": "Hydrogen's levels were 0.09 eV from measured ones on average in eight semiconductors."}, "notes": ["Charges from +1 to −1 were calculated, in a supercell of 64 atoms whose images lie 11.5 Å apart. There, at one mean-value k-point, away from Γ, VASP relaxed twelve defect structures with PBEsol, and then, with r²SCAN, the best at each charge that the defect held. A relaxation stops, often at its first step in the second functional, once it is predicted to gain under 4 meV more in the first or 8 meV in the second, and that gain is counted. One that runs out of steps may have up to 50 meV left. The size correction (after Kumagai and Oba) uses a static permittivity of 17 to 21 by axis.", "Only its likeliest places were calculated, so a lower one may have been missed. Only the nearest neighbours are listed, so longer bonds may be left out.", "The remaining notes are on the crystal's structure and ground state.", "r²SCAN puts Cu's and Ag's filled d levels too high, so such a compound's gap is typically 0.6 to 1.1 eV too narrow, and can close."], "caution": "Some of these results are doubtful; see the notes after them.", "values": {"host_band_gap_eV": 2.71, "stable_charges": null, "transition_levels": [{"charges": "+1/-1", "above_valence_band_eV": null, "below_conduction_band_eV": null}]}, "structure": {"origin_choice": 2, "cell": {"a": 4.057, "c": 8.815}, "sites": [["La", "2c", 0.25, 0.25, 0.3596], ["Cu", "2a", 0.75, 0.25, 0], ["O", "2b", 0.75, 0.25, 0.5], ["Se", "2c", 0.25, 0.25, 0.8331]], "relaxed_in": "r²SCAN", "starting_structure": "a measured one from the Crystallography Open Database"}, "ground_state": {"method": "r²SCAN", "program": "our DFT code", "energy_above_hull_meV_per_atom": 0, "magnetic_order": "none"}, "notes_on_the_results": {"notes": ["VASP then ran HSE06 on two of the defect's structures and on the perfect cell, with the atoms held. Those are the states that were stable in r²SCAN or might become so, and the hybrid hasn't tested any other charge. The valence-band top is the perfect cell's highest level, moved by r²SCAN's step from its k-point to the true top, and the gap of 2.7 eV is HSE06's by our DFT code.", "As the Fermi level rises through the gap, the defect's charge seems to go from +1 to −1. (+1/−1) isn't settled: at a charge of 0, the search for a trapped hole found only one that has at most a quarter of its orbital on any one atom, and whose depth this method can't give. Such a carrier can still be a small polaron that one atom shares with its neighbours. By r²SCAN or r²SCAN+rVV10, with the self-interaction taken out, most that we examined had over two thirds of their orbital on seven atoms. Whatever that state's energy, the charges +1 and −1 cross 1.30 eV above the valence-band top and 1.41 eV below the conduction-band bottom, so the acceptor level is at least that deep. The charge of +1 may not be stable at all, since the state at a charge of 0 may lie lower.", "Counting from the valence-band top, the study from r²SCAN's energies, in the same gap, has (+1/−1) unsettled at 1.20 eV.", "At a charge of +1, it has 1 O at 0.98 Å. At a charge of −1, it has 3 Cu at 1.64 to 2.00 Å and 1 La at 2.21 Å, and 2 Cu atoms have moved 0.7 to 0.8 Å towards it.", "Much of the conduction-band bottom lies on La, whose 4f levels r²SCAN misplaces, so the defect's levels are less sure than usual.", "HSE06 often makes so wide a gap too narrow, by a few tenths of an eV or, in the widest, by over 2 eV, so levels may lie further from one edge or both than is given, and one just inside the true gap may be missed."]}, "run_times": {"this_property": ["Our DFT code, r²SCAN single point (8 atoms, 64 k-points): 8 s on 4 vCPUs (AMD EPYC).", "Our DFT code, HSE06 single point with band energies (8 atoms, 64 k-points, bands at 2 k-points): 39 s on 16 vCPUs (AMD EPYC).", "Our DFT code, r²SCAN single point with band energies (8 atoms, 128 k-points, bands at 4 k-points): 8 s on 4 vCPUs (AMD EPYC).", "Our DFT code, r²SCAN DFPT Γ-point phonons, permittivity and Born charges with their ground state (8 atoms, 100 k-points, further k-points of its own for the field's response): 32 s on 16 vCPUs (AMD EPYC).", "pydefect, finite-size charge corrections, 20 runs: 2 to 4 s each on 4 vCPUs, summing to 53 s.", "Its runs, timed or not, include those on the perfect crystal, and the semilocal search for the defect's structures."]}}